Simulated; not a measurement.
{"formula": "La3Au2In3", "space_group": "P-62m", "property": "plasma frequency and Fermi velocity", "method": {"name": "r²SCAN", "program": "The DFT code and BoltzTraP2 26.3.1", "known_error": "In our tests on 28 metals, its plasma frequencies missed the measured ones by 13% in the median and were mostly too high, most of all in the magnets Fe and FeSn, at 1.7 and 2.6 times the measured."}, "notes": ["BoltzTraP2 interpolated the bands from 90 irreducible k-points. The sums over the Fermi surface are at 300 K, without spin–orbit coupling. The plasma frequency is Drude's, unscreened. All electrons are taken to have one mean free path λ, which isn't calculated. Correlations that make electrons heavier are left out."], "values": {"plasma_frequency_eV": 3.57, "rms_fermi_velocity_1e5_m_per_s": 4.61, "resistivity_times_mean_free_path_1e-16_ohm_m2": 18.8, "lowest_plasma_frequency_eV": 2.93, "highest_plasma_frequency_eV": 4.59, "resistivity_times_mean_free_path_along_best_axis_1e-16_ohm_m2": 12.2, "resistivity_times_mean_free_path_along_worst_axis_1e-16_ohm_m2": 25.9}, "structure": {"cell": {"a": 8.017, "c": 3.988}, "sites": [["La", "3f", 0.4097, 0, 0], ["Au", "2d", "1/3", "2/3", 0.5], ["In", "3g", 0.7726, 0, 0.5]], "relaxed_in": "r²SCAN", "starting_structure": "a calculated one from the Alexandria database"}, "ground_state": {"method": "r²SCAN", "program": "dft", "energy_above_hull_meV_per_atom": 45, "magnetic_order": "none"}, "notes_on_the_results": {"notes": ["The plasma frequency is 2.93 eV in the ab plane and 4.59 along c, with a root mean square of 3.57. On their own k-mesh, these sums have 0.64 states per eV and atom at the Fermi level.", "The resistivity times λ is 25.9 × 10⁻¹⁶ Ω m² in the ab plane and 12.2 along c, with a harmonic mean of 18.8."]}, "run_times": {"this_property": ["r²SCAN single point with band energies, 2 runs (8 atoms, 250 k-points): 21 s (bands at 49 k-points) and 31 s (bands at 90 k-points) on 4 vCPUs (AMD EPYC).", "r²SCAN single point with band energies (8 atoms, 250 k-points, bands at 320 k-points): 27 s on 16 vCPUs (AMD EPYC).", "BoltzTraP2, band interpolation and Boltzmann transport, 2 runs (8 atoms): 5 s (7 bands, 90 irreducible k-points) and 6 s (8 bands, 49 irreducible k-points) on 4 vCPUs (AMD EPYC).", "Together these used 11 vCPU-minutes."]}}